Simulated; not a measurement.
{"formula": "Ag4NiF6", "space_group": "P4/mnc", "property": "Bader charges", "method": {"name": "r²SCAN+U (U = 2.4 eV on Ni), with Bader's analysis of the density", "program": "our DFT code", "known_error": "In our tests on over 100 crystals, our DFT code's and VASP's mean charges of an element differed by 0.01 e in the median, and by about 0.3 e at most, in perchlorates, where our DFT code's match a calculation with all the electrons."}, "notes": ["A Bader charge is not an oxidation state: in a salt it's usually smaller, and in an alloy it also counts how the atoms share the space.", "Our own script averages the atoms' charges, and gives any maximum of the density on a bond between two like atoms of a non-metal or metalloid to those atoms.", "The remaining notes are on the crystal's structure and ground state.", "In our tests on five chlorides and bromides, the gap in r²SCAN with a U was up to 1.5 eV too narrow. We have tested no fluoride, whose gap may be several eV too narrow.", "r²SCAN+U can choose the wrong magnetic order, or give one to a crystal that really has none."], "caution": "The crystal's structure or ground state is in some doubt; see the notes after the results.", "values": {"mean_charges_e": {"Ag": 0.77, "Ni": 1.42, "F": -0.75}, "mean_basin_volumes_Å3": {"Ag": 17.6, "Ni": 8.0, "F": 12.3}}, "structure": {"cell": {"a": 6.529, "c": 7.132}, "sites": [["Ag", "8g", 0.1515, 0.6515, 0.25], ["Ni", "2a", 0, 0, 0], ["F", "4e", 0, 0, 0.2771], ["F", "8h", 0.1019, 0.2927, 0]], "relaxed_in": "r²SCAN+U (U = 2.4 eV on Ni)", "starting_structure": "a calculated one from the Alexandria database"}, "ground_state": {"method": "r²SCAN+U", "program": "our DFT code", "energy_above_hull_meV_per_atom": 51, "magnetic_order": "ferromagnetic", "kind_of_order_is_decided_in_this_method": false}, "notes_on_the_results": {"notes": ["The remaining notes are on the crystal's structure and ground state.", "The magnetic order is undecided, since the lowest states are too close to rank with confidence."]}, "run_times": {"this_property": ["Our DFT code, r²SCAN+U single point with Bader charges (22 atoms, 128 k-points, spin-polarised): 72 s on 16 vCPUs (Intel Xeon)."]}}